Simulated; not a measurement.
{"formula": "CoP3O9", "space_group": "Pccn", "property": "electric field gradients and quadrupole couplings", "method": {"name": "r²SCAN+U (U = 2.3 eV on Co)", "program": "dft", "known_error": "In our tests on 74 crystals, none a known magnet or with a U, 83 quadrupole couplings lay typically 10% from the measured ones, but small ones can be far off, and in four salts with nearly degenerate d orbitals Fe's Mössbauer splittings were mostly 1.6 to 3 times too large."}, "notes": ["The gradients are for atoms at rest. Vzz is the tensor's principal value of largest size. A coupling is the size of eQVzz/h, for the isotope's tabulated quadrupole moment Q (Stone, IAEA, INDC(NDS)-0833, 2021). A site's number counts its element's sites in the structure's order.", "The gradients are those of the magnetic state, whose order, uneven filling of the orbitals or slight distortion can give a site a gradient or an asymmetry that the structure's symmetry forbids. Where it makes a site's atoms differ, the largest is given. An NQR line leaves out the hyperfine field of that order, which would split it.", "The remaining notes are on the crystal's structure and ground state.", "In our tests on oxides, the gap in r²SCAN with a U missed measured ones by 0.5 eV on average, and was about as often too wide as too narrow.", "r²SCAN+U can choose the wrong magnetic order, or give one to a crystal that really has none."], "caution": "The crystal's structure or ground state is in some doubt; see the notes after the results.", "structure": {"cell": {"a": 6.311, "b": 10.652, "c": 9.693}, "sites": [["Co", "4a", 0, 0, 0], ["P", "4c", 0.25, 0.25, 0.0727], ["P", "8e", 0.1393, 0.6321, 0.7941], ["O", "4d", 0.25, 0.75, 0.2207], ["O", "8e", 0.0892, 0.1911, 0.6767], ["O", "8e", 0.1116, 0.5298, 0.6914], ["O", "8e", 0.1532, 0.1506, 0.9842], ["O", "8e", 0.2468, 0.6006, 0.9264]], "relaxed_in": "r²SCAN+U (U = 2.3 eV on Co)", "starting_structure": "a calculated one from the Materials Project"}, "values": {"sites": {"Co": {"Vzz_1e21_V_per_m2": 16.3, "asymmetry": 0.17, "Vzz_axis": "towards a neighbouring O", "isotope": "59Co", "quadrupole_coupling_size_MHz": 166, "highest_NQR_line_MHz": 35.4}, "P1": {"Vzz_1e21_V_per_m2": -5.33, "asymmetry": 0.31}, "P2": {"Vzz_1e21_V_per_m2": -7.06, "asymmetry": 0.67}, "O1": {"Vzz_1e21_V_per_m2": 13.5, "asymmetry": 0.46, "isotope": "17O", "quadrupole_coupling_size_MHz": 8.35, "highest_NQR_line_MHz": 2.41}, "O2": {"Vzz_1e21_V_per_m2": 15.2, "asymmetry": 0.17, "isotope": "17O", "quadrupole_coupling_size_MHz": 9.39, "highest_NQR_line_MHz": 2.8}, "O3": {"Vzz_1e21_V_per_m2": 10.0, "asymmetry": 0.19, "isotope": "17O", "quadrupole_coupling_size_MHz": 6.19, "highest_NQR_line_MHz": 1.84}, "O4": {"Vzz_1e21_V_per_m2": 9.6, "asymmetry": 0.19, "isotope": "17O", "quadrupole_coupling_size_MHz": 5.94, "highest_NQR_line_MHz": 1.77}, "O5": {"Vzz_1e21_V_per_m2": 9.62, "asymmetry": 0.15, "isotope": "17O", "quadrupole_coupling_size_MHz": 5.96, "highest_NQR_line_MHz": 1.78}}}, "ground_state": {"method": "r²SCAN+U", "program": "dft", "energy_above_hull_meV_per_atom": 0, "magnetic_order": "antiferromagnetic", "kind_of_order_is_decided_in_this_method": false}, "notes_on_the_results": {"notes": ["By Löwdin's projections, Co's d orbitals hold 6.73 electrons, and dxy + dx²−y² − (dxz + dyz)/2 − dz² is +0.74, with z along the axis of Vzz. These counts move charge from anions to cations, so they compare only between sites with like neighbours, and to about 0.03 electron. A positive imbalance makes Vzz more positive, but uneven p orbitals, which aren't counted, often outweigh it.", "The remaining notes are on the crystal's structure and ground state.", "The electrons with a U may settle in several states, and this is the lowest that a search found in this cell."]}, "run_times": {"this_property": ["r²SCAN+U single point with electric field gradients (52 atoms, 60 k-points, spin-polarised): 86 s on 16 vCPUs (AMD EPYC).", "r²SCAN+U single point (52 atoms, 60 k-points, spin-polarised): 3.5 min on 16 vCPUs (Intel Xeon).", "Together these used 79 vCPU-minutes."]}}